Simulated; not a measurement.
{"what": "the N 1s and Ga 2p XPS lines at a defect", "defect": "interstitial H", "place": "4.8 Å into the GaN from interface 2, the N face, (000-1), of GaN under SiO₂", "stack": "SiO₂ on the polar faces of GaN", "series": ["XPS lines: interstitial H in a stack of SiO₂ on the polar faces of GaN, by its depth at interface 2, the N face, (000-1), of GaN under SiO₂"], "model": "The clean cell has 266 atoms and is 11.5 × 11.5 Å in the plane. It repeats 12 Å of GaN and 13 Å of amorphous SiO₂, with no vacuum. In the plane the GaN has r²SCAN's lattice constant (a = 3.184 Å). The film is one small, fully bonded network of about 2.3 g/cm³, which stands in for the glass. Interface 1 has 12 Ga–O bonds to the film. Interface 2 has seven N–Si and four N–Ga bonds to the film, with four Ga atoms in the film beside it. Both faces' bonding was chosen by counting electrons, to fill every bond and to offset the crystal's polarisation. The cell has one threefold Ga atom and three threefold O atoms. The cell is one of 48 networks that were annealed by switching bonds under a model of springs, with six H atoms on chosen sorts of site. The learned potential PET-MAD relaxed the lowest, and r²SCAN chose among eight for a low energy, a clean gap, a small field in the channel and a usual density. The cell was aged until 47 anneals and pushes with PET-MAD proposed nothing that r²SCAN put 0.01 eV lower. r²SCAN then relaxed its atoms and its period. A real interface has many local structures, and this is only one.", "method": "XPS binding energies by ΔSCF in VASP 6.6.1, with plane waves to 420 eV and PAW potentials, in the screened hybrid HSE06, the meta-GGA r²SCAN and the GGA PBEsol, each self-consistent. A binding energy is the total energy with one core electron taken from one atom, less the ground state's, with the atoms held. The valence electrons relax about the hole. The hole is spherical and has no spin, and the other core electrons are frozen, so there are no multiplets, spin–orbit splittings, satellites or widths. The structures were relaxed beforehand in our DFT code's HSE06. The runs have the one k-point (¼, ¼, ¼). The electron leaves the cell, and the hole's periodic images are removed by this study's own solution of Komsa and Pasquarello's model, with the layers' calculated optical permittivities. That leaves a lone hole at its nearest interface, with the thick layer on each side going on for ever, and with any layer of under 8.5 Å between them as it is. No layer has free carriers. The defect has the lowest form that a search found near its site, from starts that were built by rule or proposed by learned potentials. It's named as it was built, and its bonds show what it became. Only a few of the added and near atoms have a hole. Most near ones were picked for a bond to an added atom or for the largest change of their potential in our DFT code, so they aren't typical. Each charge has the spin that a search for lower electronic states found in our DFT code, and keeps it with the hole. Of the charges that stayed at the defect, those given are up to three that HSE06 has lowest as the Fermi level crosses the gap of GaN, with the one at its top, and the neutral one of a bare O vacancy. None under −4 was tried, and those over +4 only for some impurities and added protons. The defect's own images are removed by that model too, with static permittivities, and its cell is lined up with the clean stack at the far atoms. The PAW files are Ga_d, H, N, O and Si_GW. VASP's warning from BRMIX comes once, as a charged cell's run starts from neutral atoms' densities, and is harmless there. Where mixing didn't settle, a run went on by direct minimisation, and any error from FEXCP is that first try's.", "known_errors": "Against measurements, this study's HSE06 values (r²SCAN's at metals) were off on average by 0.32 eV (28.4%) in 55 shifts of atoms at interfaces or defects (with the right sign in 50 of the 51 of 0.3 eV or more), 0.33 eV (12.1%) in 16 shifts between layers (with the right sign in 16 of the 16 of 0.3 eV or more) and 0.42 eV (42% of a typical shift of 1 eV) in 38 lines counted from another element's or from a metal's Fermi level. Our marks are 25% with nine right signs in ten for each of the first two groups, and 0.5 eV for the third. By those, the first misses. Without GeO₂'s values, whose miss led us to change Ge's PAW file, the first group was 0.29 eV (26.6%) off, and the first misses. 49 more measured values have no calculated one. A measured peak's assignment to a bonding is itself often inferred, and some were measured on another shell, as Ga's and Ge's 3d. Of the shifts in the first two groups, Ga's 6 were 0.39 eV (55%) off, too small. As a test of the frozen core, HSE06's shifts between gas molecules were set against all-electron ΔSCF in PySCF: N 1s was, on average over 5 shifts, 0.07 eV (2%) off; Ga 2p was, on average over 2 shifts, 0.08 eV (5%) too large. In r²SCAN, a cell of twice the area moved six shifts in three clean stacks by up to 0.04 eV (4% of a shift of 1 eV), and a 4 × 4 mesh of k-points by up to 0.01. A shift between two layers includes this model's interface dipole. Its error can only be judged from the band offsets, which have the functional's own error too. In our DFT code's HSE06 its barrier for holes from GaN into amorphous SiO₂, at its (0001) face, is 1.16 eV (53%) under the median of 4 laboratories' measurements, which span 1.4 eV. In our DFT code's HSE06 its barrier for holes from GaN into amorphous SiO₂, at its (000-1) face, is 1.60 eV (60%) under the median of 2 laboratories' measurements, which span 1.1 eV. Over this study's defects the size checks average 0.02, 0.03 and 0.07 eV at charges 0, ±1 and ±2 (about 9, 3 and 6% of the initial-state changes), though far-reaching forms have none. At ±3 and ±4, where few have one, the correction for the defect's images averages 0.4 eV (25%). No higher charge has one, so those are the least sure. ", "conventions": "A shift is positive where the binding energy is higher, and counts from a layer's mean line in the clean stack: N 1s and Ga 2p from that of the GaN. A mean line is that of the layer's regular inner atoms, with their mean initial state and the mean screening of up to three of them. A shift's initial-state part is that of the core's Kohn–Sham level in the ground state, and its final-state part is the rest, which comes from how the hole is screened. Each binding energy is calculated as a difference from the same line in a gas, and put on an absolute scale by the measured N 1s at 405.56 eV in NH₃ (as given in Huang, J. Chem. Theory Comput., 20, 7990, 2024). A shift uses no measured value. The valence edge of GaN is its bulk's, at the layer's middle in the clean stack, in each functional's own bands, and a crystal's includes spin–orbit coupling. Its distance from this cell's last filled level is our DFT code's, with r²SCAN's for PBEsol. A measurement from the Fermi level is higher by that level's height over the edge. An IAO charge is an atom's charge in our DFT code's intrinsic atomic orbitals, in HSE06, without the hole. Atoms keep their numbers in the clean stack. A depth counts from the plane that divides two layers, which an interface's own atoms can lie on either side of. Interface 1 is the Ga face, (0001), of GaN under SiO₂. Interface 2 is the N face, (000-1), of GaN under SiO₂. Added atoms follow the last. A change is an atom's binding energy with the defect, less its own in the clean stack. Places in Å count from the defect's centre, with z across the layers. In the model of the images the defect is three Gaussian charges of either sign, at that centre and 4 Å above and below it, which add up to its own and are fitted to the far atoms' levels. A size check is what a cell of twice the area, relaxed again, would add to a line's initial-state part, going by the potential at that atom in our DFT code's HSE06. The values don't include it.", "mean_lines_of_the_clean_stack": [{"line": "Ga 2p", "layer": "GaN", "inner_atoms": 45, "of_which_a_hole_counts_in_the_mean": 1, "shift_eV": "the zero", "Ga 2p binding energy from the valence edge of GaN, less that of gaseous GaCl₃ from the vacuum, eV": {"HSE06": -11.11, "r²SCAN": -10.52, "PBEsol": -10.16}, "standard_deviation_of_their_initial_state_shifts_in_PBEsol_eV": 0.11, "slope_of_the_layer's_initial_state_shifts_along_z_in_PBEsol_eV_per_nm": -0.02, "part of the line that is screening by the other layers, in the continuum model, eV": 0.05}, {"line": "N 1s", "layer": "GaN", "inner_atoms": 45, "of_which_a_hole_counts_in_the_mean": 1, "shift_eV": "the zero", "N 1s binding energy from the valence edge of GaN, eV": {"HSE06": 395.29, "r²SCAN": 395.77, "PBEsol": 396.26}, "standard_deviation_of_their_initial_state_shifts_in_PBEsol_eV": 0.08, "slope_of_the_layer's_initial_state_shifts_along_z_in_PBEsol_eV_per_nm": -0.02, "part of the line that is screening by the other layers, in the continuum model, eV": 0.05}], "the_same_atoms_in_the_clean_stack": [{"atom": "N74", "place": "5.9 Å into the GaN from interface 2", "bonds_angstrom": {"Ga87": 1.941, "Ga79": 1.944, "Ga90": 1.947, "Ga59": 1.954}, "iao_charge": -0.85, "N 1s shift, eV": {"HSE06": 0.0, "r²SCAN": 0.0, "PBEsol": 0.0}, "parts_of_PBEsol's_shift_eV": {"initial_state": 0.01, "final_state": -0.01}}, {"atom": "Ga56", "place": "3.9 Å into the GaN from interface 2", "bonds_angstrom": {"N38": 1.941, "N42": 1.95, "N39": 1.961, "N71": 1.971}, "iao_charge": 0.85, "Ga 2p shift, eV": {"HSE06": 0.13, "r²SCAN": 0.12, "PBEsol": 0.12}, "parts_of_PBEsol's_shift_eV": {"initial_state": 0.1, "final_state": 0.02}}, {"atom": "Ga59", "place": "4.0 Å into the GaN from interface 2", "bonds_angstrom": {"N45": 1.94, "N34": 1.942, "N74": 1.954, "N42": 1.959}, "iao_charge": 0.86, "Ga 2p shift, eV": {"HSE06": 0.06, "r²SCAN": 0.06, "PBEsol": 0.05}, "parts_of_PBEsol's_shift_eV": {"initial_state": 0.03, "final_state": 0.02}}], "with_the_defect": [{"charge": "+1", "net_spin_moment_mu_B": 0, "Fermi levels at which our DFT code's HSE06 has it lowest of the charges that stayed at the defect, in eV over the valence edge of GaN where that layer comes nearest, in a gap of 3.21 eV": [0.0, 2.82], "place": "5.2 Å into the GaN from interface 2", "new_bonds_angstrom": {"N14–Ga59": 2.2, "N74–H267": 1.01}, "broken_bonds_angstrom": {"Ga59–N74": 2.99}, "atoms_with_a_hole": [{"atom": "N74", "which": "bonded to the added H", "place": "6.2 Å into the GaN from interface 2", "bonds_angstrom": {"H267": 1.005, "Ga87": 1.952, "Ga79": 1.954, "Ga90": 1.955}, "iao_charge": -0.79, "N 1s shift, eV": {"HSE06": 1.29, "r²SCAN": 1.29, "PBEsol": 1.13}, "parts_of_PBEsol's_shift_eV": {"initial_state": 0.76, "final_state": 0.37}, "change_eV": {"HSE06": 1.29, "r²SCAN": 1.29, "PBEsol": 1.13}, "parts_of_PBEsol's_change_eV": {"initial_state": 0.75, "final_state": 0.38}, "size_check_eV": 0.0}, {"atom": "Ga56", "which": "3.4 Å from the defect's centre", "place": "3.9 Å into the GaN from interface 2", "bonds_angstrom": {"N38": 1.941, "N42": 1.958, "N39": 1.958, "N71": 1.967}, "iao_charge": 0.86, "Ga 2p shift, eV": {"HSE06": 0.56, "r²SCAN": 0.53, "PBEsol": 0.51}, "parts_of_PBEsol's_shift_eV": {"initial_state": 0.5, "final_state": 0.01}, "change_eV": {"HSE06": 0.42, "r²SCAN": 0.41, "PBEsol": 0.39}, "parts_of_PBEsol's_change_eV": {"initial_state": 0.4, "final_state": -0.01}, "size_check_eV": 0.0}, {"atom": "Ga59", "which": "2.0 Å from the defect's centre", "place": "3.2 Å into the GaN from interface 2", "bonds_angstrom": {"N34": 1.888, "N45": 1.893, "N42": 1.9, "N14": 2.196}, "iao_charge": 0.86, "Ga 2p shift, eV": {"HSE06": 1.2, "r²SCAN": 1.15, "PBEsol": 1.1}, "parts_of_PBEsol's_shift_eV": {"initial_state": 1.14, "final_state": -0.04}, "change_eV": {"HSE06": 1.14, "r²SCAN": 1.09, "PBEsol": 1.04}, "parts_of_PBEsol's_change_eV": {"initial_state": 1.11, "final_state": -0.07}, "size_check_eV": -0.01}], "near_atoms_angstrom": {"H267": [0.0, 0.0, 0.0], "N74": [0.02, -0.01, 1.01], "Ga59": [0.04, -0.02, -1.99], "Ga79": [-1.34, 1.3, 1.48], "Ga87": [-0.44, -1.85, 1.48], "Ga90": [1.86, 0.49, 1.45], "N45": [1.85, 0.51, -1.82], "N34": [-1.34, 1.28, -1.91], "N42": [-0.44, -1.86, -1.95], "N72": [-3.06, 0.75, 0.76], "N71": [-2.18, -2.29, 0.74], "N67": [-0.88, 3.04, 0.78], "N73": [0.89, -3.06, 0.74], "N69": [2.23, 2.28, 0.81], "N75": [3.13, -0.78, 0.74], "Ga52": [-0.86, 3.02, -1.16], "Ga57": [-3.07, 0.73, -1.21], "Ga56": [-2.2, -2.29, -1.23]}, "PBEsol's initial-state changes of the near atoms' lines, with no hole, eV": {"N74 1s": 0.75, "Ga59 2p": 1.11, "Ga79 2p": 0.42, "Ga87 2p": 0.43, "Ga90 2p": 0.41, "N45 1s": 0.62, "N34 1s": 0.58, "N42 1s": 0.57, "N72 1s": 0.39, "N71 1s": 0.39, "N67 1s": 0.39, "N73 1s": 0.39, "N69 1s": 0.39, "N75 1s": 0.39, "Ga52 2p": 0.4, "Ga57 2p": 0.4}}, {"charge": "−1", "net_spin_moment_mu_B": 0, "Fermi levels at which our DFT code's HSE06 has it lowest of the charges that stayed at the defect, in eV over the valence edge of GaN where that layer comes nearest, in a gap of 3.21 eV": [2.83, 3.21], "place": "4.6 Å into the GaN from interface 2", "new_bonds_angstrom": {"Ga56–H267": 1.78, "Ga57–H267": 1.83, "Ga59–H267": 1.88}, "atoms_with_a_hole": [{"atom": "N74", "which": "2.4 Å from the defect's centre", "place": "6.0 Å into the GaN from interface 2", "bonds_angstrom": {"Ga90": 1.915, "Ga87": 1.942, "Ga79": 1.943, "Ga59": 1.987}, "iao_charge": -0.85, "N 1s shift, eV": {"HSE06": -0.59, "r²SCAN": -0.57, "PBEsol": -0.54}, "parts_of_PBEsol's_shift_eV": {"initial_state": -0.49, "final_state": -0.05}, "change_eV": {"HSE06": -0.58, "r²SCAN": -0.57, "PBEsol": -0.54}, "parts_of_PBEsol's_change_eV": {"initial_state": -0.5, "final_state": -0.04}, "size_check_eV": 0.0}, {"atom": "Ga56", "which": "bonded to the added H", "place": "4.0 Å into the GaN from interface 2", "bonds_angstrom": {"H267": 1.776, "N42": 1.983, "N39": 2.003, "N38": 2.017, "N71": 2.025}, "iao_charge": 0.81, "Ga 2p shift, eV": {"HSE06": -0.64, "r²SCAN": -0.65, "PBEsol": -0.64}, "parts_of_PBEsol's_shift_eV": {"initial_state": -0.64, "final_state": 0.0}, "change_eV": {"HSE06": -0.78, "r²SCAN": -0.78, "PBEsol": -0.76}, "parts_of_PBEsol's_change_eV": {"initial_state": -0.73, "final_state": -0.03}, "size_check_eV": -0.01}, {"atom": "Ga59", "which": "bonded to the added H", "place": "4.0 Å into the GaN from interface 2", "bonds_angstrom": {"H267": 1.877, "N34": 1.966, "N42": 1.984, "N74": 1.987, "N45": 2.005}, "iao_charge": 0.84, "Ga 2p shift, eV": {"HSE06": -0.64, "r²SCAN": -0.64, "PBEsol": -0.62}, "parts_of_PBEsol's_shift_eV": {"initial_state": -0.64, "final_state": 0.02}, "change_eV": {"HSE06": -0.7, "r²SCAN": -0.7, "PBEsol": -0.68}, "parts_of_PBEsol's_change_eV": {"initial_state": -0.66, "final_state": -0.02}, "size_check_eV": 0.0}], "near_atoms_angstrom": {"H267": [0.0, 0.0, 0.0], "Ga56": [-0.39, -1.6, -0.66], "Ga57": [-1.2, 1.22, -0.63], "Ga59": [1.7, 0.51, -0.62], "N71": [-0.42, -1.8, 1.36], "N72": [-1.32, 1.33, 1.37], "N74": [1.84, 0.54, 1.36], "N34": [0.5, 1.9, -1.33], "N42": [1.42, -1.29, -1.41], "N39": [-1.82, -0.47, -1.48], "Ga84": [-1.7, -0.48, 1.96], "Ga87": [1.35, -1.24, 1.95], "Ga79": [0.48, 1.8, 1.95], "Ga51": [-3.5, -0.97, -0.7], "Ga58": [2.69, -2.53, -0.69], "Ga19": [0.49, 1.83, -3.26], "Ga52": [0.92, 3.62, -0.62]}, "PBEsol's initial-state changes of the near atoms' lines, with no hole, eV": {"Ga56 2p": -0.73, "Ga57 2p": -0.69, "Ga59 2p": -0.66, "N71 1s": -0.62, "N72 1s": -0.54, "N74 1s": -0.5, "N34 1s": -0.76, "N42 1s": -0.78, "N39 1s": -0.82, "Ga84 2p": -0.37, "Ga87 2p": -0.38, "Ga79 2p": -0.37, "Ga51 2p": -0.45, "Ga58 2p": -0.45, "Ga19 2p": -0.49, "Ga52 2p": -0.45}}], "agreement_of_the_functionals_on_the_changes": {"margin": 0.1, "all methods": {"on_each_atom's_sign": {"agree": 6, "disagree": 0}, "on_each_pair's_order": {"agree": 13, "disagree": 0, "too_close_to_tell": 2}}, "r²SCAN against HSE06": {"on_each_atom's_sign": {"agree": 6, "disagree": 0}, "on_each_pair's_order": {"agree": 14, "disagree": 0, "too_close_to_tell": 1}, "mean_difference": -0.00833, "mean_absolute_difference_as_percent_of_the_mean_size": 1.4, "mean_absolute_difference_in_changes_between_atoms_as_percent_of_their_mean_size": 2.0}, "PBEsol against HSE06": {"on_each_atom's_sign": {"agree": 6, "disagree": 0}, "on_each_pair's_order": {"agree": 13, "disagree": 0, "too_close_to_tell": 2}, "mean_difference": -0.035, "mean_absolute_difference_as_percent_of_the_mean_size": 7.5, "mean_absolute_difference_in_changes_between_atoms_as_percent_of_their_mean_size": 8.4}}, "median minutes for one hole on 32 CPUs, with each functional starting from the last one's orbitals": {"PBEsol": 6.6, "r²SCAN": 7.1, "HSE06": 54.0}, "run_times": ["single points of the ground state in VASP, in PBEsol, then r²SCAN, then HSE06, 3 runs (266 to 267 atoms): 4,218 to 5,565 s each on 32 vCPUs (AMD EPYC, Intel Xeon).", "single points with a core hole in VASP, in PBEsol, then r²SCAN, then HSE06, 11 runs (266 to 267 atoms): 2,924 to 5,184 s each on 32 vCPUs (AMD EPYC)."]}